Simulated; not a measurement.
{"formula": "Tm(NO3)3", "space_group": "P2_1/c", "property": "band gap under pressure", "method": {"name": "r²SCAN+rVV10, from cells of slightly less and more volume with the shape and atoms relaxed, at 0 K", "program": "our DFT code", "known_error": "In our tests of r²SCAN on nine mostly stiff crystals without moments, the gap's dE/d ln V was on average 1.0 eV from the measured one and its dE/dP 7 meV per GPa, though a soft crystal's error per GPa can be many times that; none of those tests used our PAW files with 4f in the core."}, "notes": ["Its molecules, chains or layers are only weakly bound to one another, so the modulus, and any slope per GPa, is rough.", "With 4f held in the core, the band edges are those of the other electrons, and the real crystal may have a 4f level between them.", "The remaining notes are on the crystal's structure and ground state.", "Tm is calculated as trivalent, with its 4f electrons held in the core, so their moment and levels are left out. Its PAW file is pslibrary's, regenerated with an added f projector that was set by agreement with VASP.", "Tm's empty 4f level may really lie below the conduction band, and narrow the gap.", "The gap in r²SCAN+rVV10 is usually too narrow, unless a real 4f level lies inside it."], "caution": "Some of these results are doubtful; see the notes after them.", "values": {"gap_slope_with_pressure_meV_per_GPa": 6.4, "gap_slope_with_log_volume_eV": -0.17, "least_direct_gap_slope_with_log_volume_eV": -0.17, "hydrostatic_bulk_modulus_GPa": 26.5}, "structure": {"cell": {"a": 10.823, "b": 6.004, "c": 9.417, "beta": 92.86}, "sites": [["Tm", "4e", 0.2362, 0.1784, 0.211], ["N", "4e", 0.0093, 0.1121, 0.6731], ["N", "4e", 0.2875, 0.73, 0.1965], ["N", "4e", 0.3842, 0.2158, 0.9705], ["O", "4e", 0.0496, 0.2591, 0.0813], ["O", "4e", 0.0804, 0.0687, 0.7796], ["O", "4e", 0.096, 0.5331, 0.8413], ["O", "4e", 0.22, 0.6768, 0.6014], ["O", "4e", 0.2649, 0.2339, 0.9547], ["O", "4e", 0.3132, 0.5291, 0.1893], ["O", "4e", 0.33, 0.6538, 0.7975], ["O", "4e", 0.4252, 0.1526, 0.0892], ["O", "4e", 0.4463, 0.2375, 0.3703]], "relaxed_in": "r²SCAN+rVV10", "starting_structure": "a calculated one from the Materials Project"}, "ground_state": {"method": "r²SCAN+rVV10", "program": "our DFT code", "energy_above_hull_meV_per_atom": 0, "band_gap_eV": 3.9, "magnetic_order_without_4f_moments": "none"}, "notes_on_the_results": {"notes": ["With 2% less and more volume (steps of 0.02 in ln V), and the shape and atoms relaxed, the pressure changes by +0.56 and −0.50 GPa, which is a bulk modulus of 26.5 GPa. Each 1% of volume changes a by 0.34%, b by 0.17% and c by 0.46%, and the angles too.", "The r²SCAN+rVV10 gap changes by +6 meV when squeezed and by −1 meV when stretched, so dE/d ln V is −0.17 eV and dE/dP is 6.4 meV per GPa. The two sides differ, so that slope is rough.", "The gap stays direct, so the least direct gap has nearly the same slope.", "A slope of under 1 eV in the volume is within the method's error, so even its sign is unsure."]}, "run_times": {"this_property": ["Our DFT code, r²SCAN+rVV10 relaxation in a fixed cell, 9 runs (52 atoms, 72 k-points): from 35 s (2 steps) to 2.4 min (7 steps) on 16 vCPUs, summing to 16 min.", "Our DFT code, r²SCAN+rVV10 single point with band energies, 3 runs (52 atoms, 18 k-points, bands at 26 k-points): 20 to 31 s each on 16 vCPUs, summing to 72 s.", "Together these used 4.5 vCPU-hours."]}}